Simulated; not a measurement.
{"material": "amorphous Al₈₄Zr₁₆ oxide", "nominal_atomic_percent": {"Al": 32.56, "O": 61.24, "Zr": 6.2}, "how_its_cells_were_made": "The learned potential PET-MAD-S 1.6 cooled 6 melts of about 98 atoms (starting temperature 2900 to 3500 K) at 65 to 76 K/ps, with its pressure corrected to DFT's, to 45% of their starting temperature, and then to 300 K in a few ps. VASP, in r²SCAN+rVV10 without spin, then relaxed each glass's atoms and volume at 0 K. Springs kept the hot anions from pairing. So fast a quench leaves more disorder than a real glass has, and the composition may really crystallise or unmix.", "cell": "Number 4 of 6. One cell's values scatter about the glass's.", "atoms_in_the_cell": {"Al": 32, "O": 60, "Zr": 6}, "structure": {"method": "A learned potential's quench, last relaxed in r²SCAN+rVV10 by our DFT code.", "cubic_cell_side_angstrom": 10.225, "positions_angstrom": {"Al": [[7.38, 5.81, 1.2], [10.07, 6.59, 5.31], [3.35, 2.03, 9.83], [4.66, 4.95, 2.97], [6.02, 8.4, 0.28], [7.2, 5.51, 4.24], [5.42, 1.79, 2.29], [0.88, 2.27, 9.8], [3.26, 9.47, 9.28], [1.69, 2.78, 6.8], [0.57, 6.47, 2.56], [0.49, 1.82, 4.2], [3.53, 8.45, 5.93], [8.15, 1.11, 2.97], [8.35, 2.47, 0.4], [5.41, 0.17, 4.62], [8.97, 1.7, 6.71], [8.73, 8.32, 1.74], [8.65, 9.31, 8.92], [9.74, 4.97, 0.53], [6.76, 3.5, 8.09], [9.4, 4.02, 3.56], [4.89, 0.57, 7.16], [9.77, 4.59, 7.99], [3.22, 7.46, 1.39], [4.48, 5.52, 9.96], [7.13, 6.33, 8.42], [2.36, 4.43, 1.66], [5.93, 0.96, 9.91], [1.96, 4.73, 4.7], [5.72, 7.61, 3.32], [2.82, 10.02, 3.35]], "O": [[2.12, 2.51, 8.47], [8.08, 4.23, 0.92], [0.23, 8.17, 2.47], [2.19, 0.54, 9.98], [9.8, 3.5, 9.62], [7.12, 1.58, 1.55], [4.96, 8.68, 4.77], [5.32, 3.57, 6.99], [5.28, 3.23, 3.23], [1.53, 1.37, 5.76], [5.43, 5.1, 4.9], [10.13, 3.04, 7.13], [3.1, 6.87, 6.48], [5.79, 5.0, 8.91], [7.13, 2.29, 9.34], [8.02, 4.86, 7.93], [4.44, 0.49, 3.13], [1.14, 8.58, 7.45], [1.25, 6.3, 4.27], [1.97, 6.2, 1.43], [4.66, 7.15, 0.35], [6.02, 6.86, 7.09], [0.62, 3.58, 4.56], [9.38, 2.35, 2.96], [7.08, 9.74, 9.64], [4.72, 1.93, 0.72], [1.39, 0.81, 3.04], [3.78, 9.43, 7.46], [4.19, 6.87, 2.9], [4.63, 1.38, 5.64], [8.94, 9.94, 2.42], [2.95, 4.39, 3.34], [4.77, 9.64, 10.19], [0.27, 5.79, 6.81], [9.84, 1.31, 0.39], [7.74, 3.82, 4.36], [0.32, 4.63, 2.12], [9.54, 8.82, 0.13], [4.68, 1.44, 8.61], [6.75, 1.12, 4.05], [9.38, 8.22, 5.5], [0.19, 5.79, 9.31], [7.0, 7.26, 4.52], [6.39, 5.7, 2.62], [2.69, 4.16, 6.19], [6.75, 8.33, 1.98], [2.4, 8.01, 9.74], [3.26, 5.51, 8.69], [2.61, 9.02, 1.94], [8.19, 7.82, 7.96], [9.3, 0.2, 7.64], [9.4, 0.95, 5.14], [7.07, 6.9, 10.08], [6.37, 10.0, 6.5], [7.42, 2.45, 6.71], [2.12, 3.0, 0.66], [8.99, 6.49, 1.5], [4.14, 4.66, 1.19], [2.33, 9.22, 4.89], [9.04, 5.76, 4.11]], "Zr": [[0.55, 9.7, 6.01], [4.45, 5.37, 6.94], [7.31, 8.3, 6.22], [1.65, 6.82, 8.28], [0.68, 9.88, 1.33], [6.03, 2.98, 5.16]]}}, "density": {"method": "The volume that VASP's r²SCAN+rVV10 gave after the learned potential's quench.", "known_error": "It was 4% from the measured density (root mean square) in 45 oxide glasses and dense films.", "g_per_cm3": 3.68}, "thermal_conductivity": {"method": "Calculated by the harmonic theory of Allen and Feldman, in r²SCAN+rVV10 without spin, by our plane-wave PAW DFT code. That relaxed the cell's atoms again at its volume, to 0.003 eV/Å, and found its force constants by perturbation theory, at 500 eV and Γ. They were interpolated to 4×4×4 wavevectors, with the long-ranged forces of the Born charges. A mode's diffusivity sums its couplings to the others by the heat flux, and we gave that sum's delta function a Gaussian's standard deviation of 1.5 meV, which is four spacings of the lower half of the modes. The modes have Bose–Einstein statistics, and the structure is frozen at every temperature. Anharmonicity, the long free paths of sound waves, any electrons' heat and a film's interfaces are left out.", "known_error": "It usually reads low, and it failed its check on films. For about 55 bulk oxide glasses at room temperature, it gave a median 0.8 of the measured value, and 0.65 to 1.1 for eight in ten. About a quarter of those were measured as diffusivities, which we multiplied by our own heat capacities. For 19 oxide and nitride films the median was 0.8 too, but that range was 0.5 to 1.6, and it predicted the changes between one laboratory's films no better than assuming none. In–Zn and In–Ga–Zn oxides read 0.45 to 0.75, and no oxide of Hf or Zr could be checked. Other temperatures are nearly unchecked, and the cold values can be much lower still, as Si₃N₄'s was at 100 K.", "cautions": ["Some of these results are doubtful; see the notes after them."], "at_300_k_w_per_m_k": 1.38, "along_x_y_and_z_at_300_k_w_per_m_k": [1.37, 1.41, 1.36], "by_temperature_w_per_m_k": {"100 K": 0.538, "150 K": 0.843, "200 K": 1.08, "250 K": 1.25, "300 K": 1.38, "400 K": 1.54, "500 K": 1.64, "600 K": 1.7}, "notes_on_the_results": {"cautions": ["In this cell, halving or doubling the Gaussian changes the value at 100 K by 10%."]}}, "dielectric_response": {"method": "Perturbation theory in r²SCAN+rVV10 by our DFT code, on a shifted 2×2×2 mesh, with the ions' part from the harmonic modes at Γ. One soft mode can dominate that part in a cell.", "known_error": "These weren't themselves checked against measurements. In 356 oxide cells both constants were a median 2% above those of a method in VASP, whose static constant erred by about 25% against measured oxides. That one was 1.6 to 1.8 times too high for five of nine films with much La or Zr, and only 0.4 to 0.6 of the four highest measured constants, those of Nb₂O₅, SrTa₂O₆, LaLuO₃ and a bismuth borate.", "electronic_dielectric_constant": 3.19, "static_dielectric_constant": 11.3, "mean_born_charges_e": {"Al": 2.84, "O": -1.98, "Zr": 4.7}}, "run_times": ["r²SCAN+rVV10 relaxation, perturbation theory with a field and Allen–Feldman sums in our DFT code (98 atoms): 386 s on 16 vCPUs (AMD EPYC)."]}